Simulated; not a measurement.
{"formula": "ZrNiH3", "space_group": "Cmcm", "property": "vacancy", "of": {"defect": "H vacancy", "site": ["H", "8f", 0, 0.3133, 0.501], "charge": 0}, "method": {"name": "r²SCAN supercell, relaxed in a fixed cell", "program": "dft", "known_error": "In 25 pure metals the vacancy's energy was 0.3 eV from the measured one on average and up to 1.1 eV off; no alloy or metallic compound was checked, and of magnetic compounds only two oxides, whose O vacancies were 0.3 and 0.9 eV too high."}, "notes": ["It is in a supercell of 100 atoms that repeats every 10.2 Å.", "In the compound the chemical potential of H is at most its element's, and wherever it is lower, the vacancy costs less by as much.", "An element's sites are numbered in the order in which the structure lists them."], "values": {"formation_energy_with_its_atom_put_in_its_element_eV": 0.6, "the_same_with_no_atom_moved_eV": 0.65, "element_as": "H₂ molecules", "change_of_net_moment_muB": 0.0}, "structure": {"cell": {"a": 3.503, "b": 10.458, "c": 4.3}, "sites": [["Zr", "4c", 0, 0.1386, 0.25], ["Ni", "4c", 0, 0.4306, 0.25], ["H", "4c", 0, 0.9308, 0.25], ["H", "8f", 0, 0.3133, 0.501]], "relaxed_in": "r²SCAN", "starting_structure": "a calculated one from the Materials Project"}, "ground_state": {"method": "r²SCAN", "program": "dft", "energy_above_hull_meV_per_atom": 0, "magnetic_order": "none"}, "notes_on_the_results": {"notes": ["Of the sites that DFT relaxed, the cheapest is H2.", "Relaxing moves the nearest atom, Ni, by 0.03 Å inwards.", "A learned potential (PET-OMat) gave DFT its first guesses, and found no other low minimum by pushing the atoms around this vacancy. Also relaxed: H1, at the same energy (its largest move is Zr's 0.03 Å)."]}, "run_times": {"this_property": ["The learned potential PET-OMat, relaxations of a supercell with a vacancy (99 atoms, 2 defect positions): 41 s on 16 vCPUs (AMD EPYC).", "r²SCAN relaxation in a fixed cell, 3 runs (24 k-points, 4 steps): from 63 s (99 atoms) to 2.5 min (100 atoms) on 16 vCPUs (Intel Xeon), summing to 4.6 min.", "r²SCAN single point, 9 runs: from 15 s (99 atoms, 24 k-points) to 6.0 min (99 atoms, 192 k-points) on 16 vCPUs, summing to 18 min.", "r²SCAN single point (10 atoms, 240 k-points): 8 s on 4 vCPUs (Intel Xeon).", "Together these used 6.3 vCPU-hours.", "Its runs, timed or not, include those on the perfect crystal, but not any shared ones behind its element's energy."]}}